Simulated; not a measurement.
{"formula": "Ra2FePaO6", "space_group": "Fm-3m", "property": "magnetic ground state among collinear orders", "method": {"name": "r²SCAN+U (U = 2.5 eV on Fe)", "program": "dft", "known_error": "On oxides and halides with a U in our tests, it told rightly whether a magnet has a net moment or is an antiferromagnet in 158 of 184, missed measured ordered moments by 0.3 μB on average, and gave an order to 10 of 11 that really have none."}, "notes": ["The moments are spins alone, and a site's is that within a sphere whose radius is about 0.4 of its atom's shortest bond.", "The values with spin–orbit coupling rest on a further run, with no atom moved and the spins started along c. All the others leave it out.", "Nearly all the compounds of Ra from which the hull is built are copies of like elements' compounds, so a missing competing phase is likelier than usual.", "Few compounds of Pa have been made, so a missing competing phase is likelier than usual.", "In our tests on oxides, the gap in r²SCAN with a U missed measured ones by 0.5 eV on average, and was about as often too wide as too narrow.", "With spin–orbit coupling a gap in r²SCAN+U is usually too narrow, so it needn't be nearer the real one than the gap without."], "caution": "Some of these results are doubtful; see the notes after them.", "structure": {"cell": {"a": 8.515}, "sites": [["Ra", "8c", 0.25, 0.25, 0.25], ["Fe", "4a", 0, 0, 0], ["Pa", "4b", 0.5, 0.5, 0.5], ["O", "24e", 0.2437, 0, 0]], "relaxed_in": "r²SCAN+U (U = 2.5 eV on Fe)", "starting_structure": "a guess, made by putting other elements into another crystal's structure, with its cell estimated from like compounds, by learned potentials and a fit to DFT's volumes"}, "values": {"magnetic_order": "antiferromagnetic", "kind_of_order_is_decided_in_this_method": true, "net_moment_μB_per_formula_unit": 0.0, "site_moments_μB": {"Fe": [4.04, -4.04], "O": [0.09, -0.09]}, "with_spin_orbit": {"sizes_of_spin_moments_μB": {"Fe": 4.04}}, "without_it_on_the_same_k_points": {"sizes_of_spin_moments_μB": {"Fe": 4.04}}, "list_of_orders": [{"order": "the ground state's order (spins opposed in half of the Fe–Fe pairs at 6.02 Å)", "energy_meV_per_magnetic_atom": -4.1}, {"order": "spins opposed in 2/3 of the Fe–Fe pairs at 6.02 Å", "energy_meV_per_magnetic_atom": -2.2}, {"order": "parallel spins", "energy_meV_per_magnetic_atom": 0}, {"order": "no moments", "energy_meV_per_magnetic_atom": 2957}]}, "ground_state": {"method": "r²SCAN+U", "program": "dft", "energy_above_hull_meV_per_atom": 0}, "notes_on_the_results": {"notes": ["By their coarse meshes of k-points, the list's energies can be several meV off.", "Spins are opposed in half of the Fe–Fe pairs at 6.02 Å and in all at 8.52 Å. The spins form alternating (111) layers, 4.9 Å apart. With its spins parallel, the net moment is 5.00 μB per formula unit, which counts the spin outside the spheres too.", "This is the lowest state found from four collinear starts. The list's distances and energies, per Fe, are from rougher runs with fewer k-points, on the structure relaxed from parallel spins. With the full k-points, and relaxed only where that promised a gain, this state lies 4.1 meV per Fe below parallel spins. Relaxing this order promised next to no gain, so its structure is the one to which the parallel start relaxed. In rougher runs, whose k-points may differ, another magnetic order lies only 1.9 meV per Fe above the one that is given, and has a gap in r²SCAN+U that is about 0.3 eV narrower. In the list, the state at +2957 is a metal."]}}